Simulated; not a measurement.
{"fragment": "HI", "formula": "HI", "face": "hexagonal MoSi₂(10-11)", "about": "Part of a network of reactions for the thermal atomic layer deposition of MoSi2 on itself. The slab was cut from the crystal at rev-vdW-DF2's lattice (a = 4.612, c = 6.600 Å), and is 6.8 Å thick, with its lowest 45% of atoms held and Si outermost. In rev-vdW-DF2 it had the lowest surface energy, by only 0.7%, of 24 endings of 6 low-index faces that aren't polar, each in its smallest cell, at chemical potentials midway between those of the film's equilibria with its two neighbouring solids. In rev-vdW-DF2's tests of this slab with Cl, CO and an adatom, a finer k-mesh than the energies' moved an energy of adsorption by up to 0.02 eV (1.5%), a wider cell (where the site was the same) by 0.02 eV (1.3%), and more held layers by 0.03 eV (2.0%), where the percentages are of those energies' mean size. The solid MoSi2 of a cycle's reactions is the usual form, against which this one's static energy is +0.028 eV an atom in rev-vdW-DF2. The film is taken to be this form of the crystal, though it may grow in another, or be amorphous.", "method": "Plane-wave PAW DFT. rev-vdW-DF2 made the structures and vibrations, from starts that learned potentials proposed, and r²SCAN+rVV10, optB88-vdW and RPBE are single points on those structures. optB88-vdW is close kin to rev-vdW-DF2, so their agreement shows little, and RPBE has no dispersion, so it binds large fragments too weakly. A star marks what is adsorbed. Each fragment is alone in its cell on a clean face, where a film that grows is crowded and rough. Energies are electronic, with no zero-point energy unless they say so. The slab is Mo18Si42, with its lowest 27 atoms held, in a cell of 1.07 nm² by 22.5 Å, with a dipole correction. Its k-mesh is 2×2 shifted for structures and 3×3 for energies, which are extrapolated from a Gaussian smearing of 0.2 eV. Each energy had a search for lower electronic states. rev-vdW-DF2's also tested for a magnet, and the other methods have spin only where it found one. Free molecules and solids were relaxed in rev-vdW-DF2 too, in cells and meshes of their own, and each method has one cutoff for them and the slab. Atoms count as bonded within 1.22 times the sum of their covalent radii plus 0.1 Å, and hollows of different stacking aren't told apart. Wavenumbers are with the slab held still, so by the reduced mass the stretch of a bond to one of its atoms is too low, by up to about half where that atom is much the lighter.", "search": "The learned potential PET-MAD relaxed 32 starts, which were made by docking it at random sites. It then tried 16 changes to the lowest. Another learned potential relaxed 48 more starts. DFT relaxed 5 of the proposed structures.", "known_errors": ["Against 9 binding energies of H, O and small molecules on Ru, Rh and Ir, derived from measurements, the mean absolute error was 0.33 eV (29% of the mean size) in rev-vdW-DF2, 0.49 (43%) in r²SCAN+rVV10, 0.33 (29%) in optB88-vdW and 0.29 (25%) in RPBE. In rev-vdW-DF2, all of them were too strong. RPBE's error is mostly that of NH₃ and two alkanes, which it binds too weakly or not at all. In rev-vdW-DF2, 7 differences between them of over 0.2 eV (0.61 on average) were 25% off, and 100% had the right sign. So rev-vdW-DF2 missed our pass mark (0.2 eV and 25%, with differences under 50% off and 85% right in sign). Trends between faces are barely tested. No measured case had a halogen, a precursor or a large ligand, or was on Mo or a compound.", "A random 75 early fragments were searched again, about three times as hard and from another seed. In rev-vdW-DF2 that found a state over 0.1 eV lower (3% of a mean formation energy) in 6 of them, by at most 0.8 eV. The larger ones among them had had about 50 to 65 starts on PET-MAD, where later ones have 112."], "first_starts_that_became_something_else_on_PET-MAD": {"H* + I*": 12}, "adsorption_energy_eV": {"reaction": "HI(g) → HI*", "rev-vdW-DF2": -0.32, "r²SCAN+rVV10": -0.32, "optB88-vdW": -0.36, "RPBE": 0.08, "range": "0.44 eV, 163% of their mean size (0.04 eV without RPBE)", "signs": "differ, but only by RPBE's"}, "desorption": {"about": "Whole, by detailed balance with an ideal gas, assuming that every collision sticks with no barrier, on 15 sites a nm². It may react sooner. The adsorbate's atoms vibrate harmonically on a rigid slab, with imaginary modes and those under 50 cm⁻¹ raised to that, which understates the entropy of what is loosely bound.", "°C": [200, 300, 400], "rev-vdW-DF2_zero_point_change_on_adsorbing_eV": 0.01, "free_energy_of_adsorption_at_10_Pa_eV": {"rev-vdW-DF2": [0.71, 0.92, 1.13], "r²SCAN+rVV10": [0.72, 0.93, 1.14], "optB88-vdW": [0.67, 0.88, 1.09]}, "log10_rate_constant_per_s": {"rev-vdW-DF2": [11.5, 11.9, 12.3], "r²SCAN+rVV10": [11.5, 12.0, 12.3], "optB88-vdW": [11.0, 11.6, 11.9], "range": [0.5, 0.4, 0.4]}, "unbound_at_this_structure_or_too_weakly_bound_for_a_rate_in": ["RPBE"]}, "in_rev-vdW-DF2": {"bonded": "no bond to the slab", "bonds_to_the_slab_Å": "none, and the nearest contact is 2.22 Å", "own_bonds_Å": {"I1–H2": 1.69}, "bader_charge_e": -0.11, "bader_charges_e": {"I1": -0.05, "H2": -0.07}, "work_function_eV": {"clean": 5.07, "with_it": 5.28}, "largest_move_of_a_slab_atom_Å": 0.01, "wavenumbers_cm-1": "12 13 36 222 361 1601", "structure_Å": "I1 0.00 0.00 2.89; H2 -0.29 -0.26 1.25"}, "doubts": ["Some of these results are doubtful; see the notes after them."], "notes_on_the_results": {"doubts": ["In DFT 3 of its 5 starts didn't stay whole, and the lowest of those became H* + I*, so this minimum may be a high and short-lived one, whose energy is no guide to how strongly the face binds it."]}, "run_times": ["a search for a fragment's poses with the learned potential PET-MAD (62 atoms): 82 s on 16 vCPUs (AMD EPYC).", "relaxations with a learned potential, and not DFT (62 atoms): 9 s on one shared H100.", "rev-vdW-DF2 relaxation of a slab, 6 runs (60 to 62 atoms): 35 to 387 s each on 16 vCPUs (AMD EPYC, Intel Xeon).", "rev-vdW-DF2 single point on a slab, with a search for lower electronic states, 3 runs (60 to 62 atoms): 17 to 231 s each on 16 vCPUs (AMD EPYC, Intel Xeon).", "r²SCAN+rVV10 single point on a slab, with a search for lower electronic states, 2 runs (60 to 62 atoms): 61 to 73 s each on 16 vCPUs (AMD EPYC).", "optB88-vdW single point on a slab, with a search for lower electronic states, 2 runs (60 to 62 atoms): 26 to 101 s each on 16 vCPUs (Intel Xeon).", "RPBE single point on a slab, with a search for lower electronic states, 2 runs (60 to 62 atoms): 25 to 34 s each on 16 vCPUs (Intel Xeon).", "rev-vdW-DF2 force constants of an adsorbate by finite differences in the DFT code (62 atoms): 123 s on 16 vCPUs (AMD EPYC)."]}